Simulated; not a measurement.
{"formula": "Pd3Zn2", "space_group": "P4/mmm", "property": "electric field gradients and quadrupole couplings", "method": {"name": "r²SCAN", "program": "our DFT code", "known_error": "In our tests on 74 crystals, 83 quadrupole couplings of various elements lay typically 10% from the measured ones, and within 25% four times in five, though small ones can be far off."}, "notes": ["The gradients are for atoms at rest. Vzz is the tensor's principal value of largest size. A coupling is the size of eQVzz/h, for the isotope's tabulated quadrupole moment Q (Stone, IAEA, INDC(NDS)-0833, 2021). A site's number counts its element's sites in the structure's order.", "At Pd1, Pd2, Pd3 and Pd4, a coarser mesh of k-points may change the gradient by up to a quarter, or by 0.04 × 10²¹ V/m² where it is small."], "caution": "Some of these results are doubtful; see the notes after them.", "structure": {"cell": {"a": 2.888, "c": 16.95}, "sites": [["Pd", "1a", 0, 0, 0], ["Pd", "1d", 0.5, 0.5, 0.5], ["Pd", "2g", 0, 0, 0.1967], ["Pd", "2g", 0, 0, 0.388], ["Zn", "2h", 0.5, 0.5, 0.0989], ["Zn", "2h", 0.5, 0.5, 0.2963]], "relaxed_in": "r²SCAN", "starting_structure": "a calculated one from the Alexandria database"}, "values": {"sites": {"Pd1": {"Vzz_1e21_V_per_m2": 4.56, "asymmetry": 0.0, "isotope": "105Pd", "quadrupole_coupling_size_MHz": 72.7, "highest_NQR_line_MHz": 21.8}, "Pd2": {"Vzz_1e21_V_per_m2": -2.23, "asymmetry": 0.0, "isotope": "105Pd", "quadrupole_coupling_size_MHz": 35.5, "highest_NQR_line_MHz": 10.7}, "Pd3": {"Vzz_1e21_V_per_m2": 4.26, "asymmetry": 0.0, "isotope": "105Pd", "quadrupole_coupling_size_MHz": 68.0, "highest_NQR_line_MHz": 20.4}, "Pd4": {"Vzz_1e21_V_per_m2": 3.33, "asymmetry": 0.0, "isotope": "105Pd", "quadrupole_coupling_size_MHz": 53.1, "highest_NQR_line_MHz": 15.9}, "Zn1": {"Vzz_1e21_V_per_m2": -1.84, "asymmetry": 0.0, "Vzz_axis": "along c", "isotope": "67Zn", "quadrupole_coupling_size_MHz": 5.42, "highest_NQR_line_MHz": 1.63}, "Zn2": {"Vzz_1e21_V_per_m2": -1.05, "asymmetry": 0.0, "Vzz_axis": "along c", "isotope": "67Zn", "quadrupole_coupling_size_MHz": 3.1, "highest_NQR_line_MHz": 0.929}}}, "ground_state": {"method": "r²SCAN", "program": "our DFT code", "energy_above_hull_meV_per_atom": 27, "magnetic_order": "none"}, "notes_on_the_results": {"notes": ["The gradient at Pd1, Pd2, Pd3 and Pd4 is what is left of large parts that cancel. In our repeats of gradients over 0.3 × 10²¹ V/m² that passed our other checks, our DFT code's and VASP's sizes differed by over a quarter at 3 of 36 sites of Pd and 12 of 55 of Pt."]}, "run_times": {"this_property": ["Our DFT code, r²SCAN single point with electric field gradients (10 atoms, 2,904 k-points): 17 s on 16 vCPUs (AMD EPYC).", "Our DFT code, r²SCAN single point with electric field gradients (10 atoms, 1,296 k-points): 52 s on 4 vCPUs (AMD EPYC).", "Together these used 8.0 vCPU-minutes."]}}